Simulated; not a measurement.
{"formula": "RbPrS2", "space_group": "R-3m", "property": "dielectric response", "method": {"name": "r²SCAN perturbation theory for the field, and r²SCAN+rVV10 finite displacements for the vibrations, at 0 K", "program": "our DFT code", "known_error": "In our tests against measurements, in r²SCAN, electronic permittivities of main-group and closed-shell compounds were typically 4% too high (65 crystals), and static ones under 20 were 4% off (85, mostly measured at room temperature), but no tested crystal had 4f in the core without being an oxide."}, "notes": ["The indices and the reflectance, at normal incidence, hold well below the gap and above the vibrations, and the polarisability is by Clausius and Mossotti's relation. A single permittivity is a mean over directions, and the single index and the reflectance follow from the mean electronic permittivity. The principal indices are listed lowest first, and the birefringence is their spread.", "Tensors have x along a and y in the plane of a and b, and a Born tensor is that of the atom at its site's listed position, with a row for each direction of the field.", "The listed frequencies are harmonic, at Γ and transverse, with each degenerate set given once. Stability away from Γ wasn't calculated.", "The remaining notes are on the crystal's structure and ground state.", "Pr is calculated as trivalent, with its 4f electrons held in the core, so their moment and levels are left out. Its PAW file is pslibrary's, regenerated with an added f projector that was set by agreement with VASP.", "The gap in r²SCAN+rVV10 is usually too narrow, but the 4f levels that are left out, above all Pr's and Tb's, can really lie inside a wide gap, and make the real one narrower still."], "values": {"static_permittivity": 12.0, "electronic_permittivity": 4.54, "ionic_permittivity": 7.47, "refractive_index": 2.13, "principal_refractive_indices": [1.955, 2.212, 2.212], "birefringence": 0.257, "reflectance_below_the_gap": 0.13, "electronic_polarisability_Å3_per_formula_unit": 15.3, "static_permittivity_tensor": [[14.3, 0, 0], [0, 14.3, 0], [0, 0, 7.39]], "electronic_permittivity_tensor": [[4.89, 0, 0], [0, 4.89, 0], [0, 0, 3.82]], "born_charges_e": [{"site": "Rb", "mean": 1.27, "tensor": [[1.03, 0, 0], [0, 1.03, 0], [0, 0, 1.75]]}, {"site": "Pr", "mean": 3.69, "tensor": [[4.5, 0, 0], [0, 4.5, 0], [0, 0, 2.06]]}, {"site": "S", "mean": -2.48, "tensor": [[-2.77, 0, 0], [0, -2.77, 0], [0, 0, -1.91]]}], "infrared_active_frequencies_cm-1": [74, 121, 168, 227], "permittivity_that_each_adds": [0.02, 0.56, 6.26, 0.63], "other_optical_frequencies_cm-1": [207, 259], "highest_polar_longitudinal_frequency_cm-1": 286}, "structure": {"cell": {"a": 4.229, "c": 22.899}, "sites": [["Rb", "3a", 0, 0, 0], ["Pr", "3b", 0, 0, 0.5], ["S", "6c", 0, 0, 0.2339]], "relaxed_in": "r²SCAN+rVV10", "starting_structure": "a measured one from the Crystallography Open Database"}, "ground_state": {"method": "r²SCAN+rVV10", "program": "our DFT code", "energy_above_hull_meV_per_atom": 0, "magnetic_order_without_4f_moments": "none"}, "notes_on_the_results": {"notes": ["Of the 7.47 that the ions add to the mean permittivity, 6.26 comes from the vibration at 168 cm⁻¹ (kinetic energy 76% S and 22% Pr) and 0.63 from that at 227 cm⁻¹ (67% S and 33% Pr). The lowest vibration that adds 0.1 or more is at 121 cm⁻¹ (70% Rb, 18% Pr and 11% S), and adds 0.56. The polar vibrations' mean frequency, weighted by what each adds and taken over inverse squares, is 165 cm⁻¹.", "The lowest optical vibration's kinetic energy is 68% Rb and 30% Pr, and the highest one's 100% S.", "The structure's symmetry forbids piezoelectricity."]}, "run_times": {"this_property": ["Our DFT code, r²SCAN+rVV10 finite-difference Γ-point phonons with their ground state (4 atoms, 196 k-points): 74 s on 16 vCPUs (AMD EPYC).", "Our DFT code, r²SCAN DFPT permittivity and Born charges with their ground state (4 atoms, 196 k-points, 256-point k-mesh for the field's response in a reduced basis, 672-point k-mesh for the sum of the electric susceptibility): 1.9 min on 4 vCPUs (AMD EPYC).", "Together these used 27 vCPU-minutes."]}}